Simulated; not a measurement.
{"formula": "CaNiPdP2", "space_group": "I-4m2", "property": "orbital make-up of the electronic states", "method": {"name": "r²SCAN, with Löwdin's projections of the states", "program": "our DFT code", "known_error": "In our tests on 61 crystals, our DFT code and VASP agreed within 0.05 eV on a centre and 1 point on a share nine times in ten, but another choice of orbitals often changes a share by 10 to 60% of itself, and typically moves a centre by 0.1 eV, or by 0.3 for an early metal's d and 0.7 for a metal's p."}, "notes": ["Our DFT code projects the states on free atoms' orbitals, made orthogonal by Löwdin's method, and our own script averages over energy, so counts and shares are approximate.", "A shell's centre is the mean energy of the middle 80% of its filled states, over all its element's atoms, and its marks are the means around their 10% and 90% points. Its count includes its share of the bonds, so a formally empty shell has one too.", "Energies are from the Fermi level, and states are counted down to −12 eV, or −17 for P 3p. A shell may have gaps between its marks, so its centre is a mean and needn't be a level. Weight in a distant band can pull a mark far out, and the centre too.", "Densities of states are of both spins, and are converged to about 5%, except beside narrow peaks and in dips. Those at the Fermi level are averaged over about 0.1 eV, so beside a steep edge they take in its tail.", "The rest of the states lies in shells that aren't named, such as most elements' outer s, or in no orbital, as between the atoms. Most metals' empty p shells aren't projected on, so their neighbours' counts and shares take in part of that weight.", "The empty d shell of Ca is projected on for the shares, and not for the counts.", "The d shell of Ca is wide enough to take in part of the neighbours' states, so its weight at the Fermi level can be too high."], "structure": {"cell": {"a": 4.025, "c": 9.533}, "sites": [["Ca", "2a", 0, 0, 0], ["Ni", "2c", 0, 0.5, 0.25], ["Pd", "2d", 0, 0.5, 0.75], ["P", "4e", 0, 0, 0.3831]], "relaxed_in": "r²SCAN", "starting_structure": "a calculated one from the Open Quantum Materials Database"}, "values": {"filled_shells": {"Ni 3d": {"electrons_per_atom": 9.0, "centre_eV": -1.9, "lower_mark_eV": -3.6, "upper_mark_eV": -0.6}, "Pd 4d": {"electrons_per_atom": 9.3, "centre_eV": -4.18, "lower_mark_eV": -6.2, "upper_mark_eV": -1.8}, "P 3p": {"electrons_per_atom": 3.9, "centre_eV": -4.73, "lower_mark_eV": -7.6, "upper_mark_eV": -1.1}}, "states_at_the_fermi_level_per_eV_per_atom": 0.41, "mean_states_per_eV_per_atom_in_ranges_from_the_fermi_level": {"−1.5 to 0 eV": 0.72, "−0.3 to 0 eV": 0.46, "0 to 0.3 eV": 0.39, "0 to 1.5 eV": 0.24}, "shares_at_the_fermi_level_percent": {"Ni 3d": 35, "P 3p": 30, "Pd 4d": 14, "Ca 3d": 11, "the rest": 10}, "states_at_the_fermi_level_per_eV_per_atom_of_its_element": {"Ca 3d": 0.22, "Ni 3d": 0.71, "Pd 4d": 0.29, "P 3p": 0.31}}, "ground_state": {"method": "r²SCAN", "program": "our DFT code", "energy_above_hull_meV_per_atom": 49, "magnetic_order": "none"}, "notes_on_the_results": {"notes": ["Within 1.5 eV of the Fermi level the density of states, per eV and atom and averaged over about 0.1 eV, is highest (1.18) at the lower end of that range. Within 1.5 eV of the Fermi level it is lowest (0.17) at +1.35 eV."]}, "run_times": {"this_property": ["Our DFT code, r²SCAN single point with density of states, 2 runs (5 atoms, 10×10×10 k-mesh, 18×18×18 k-mesh for the density of states): 53 to 54 s each on 4 vCPUs (AMD EPYC).", "Of these, the runs added for the analysis of the shells (methods run: r²SCAN) used 3.6 vCPU-minutes.", "Of these, the runs added for the analysis of the Fermi level (methods run: r²SCAN) used 3.5 vCPU-minutes.", "A calculation may also rest on runs that weren't added for it."]}}